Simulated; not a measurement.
{"formula": "NbN", "space_group": "Fm-3m", "property": "relaxed structure and ground state", "method": {"name": "SCAN", "program": "VASP 6.6.1", "in_general": "The crystal is relaxed with density functional theory in VASP, a plane-wave PAW code, using SCAN, a meta-GGA functional, with spin. DFT starts from a learned potential's guess (PET-MAD or PET-OMat) where that lies near the starting structure, and from the starting structure too where the guess goes far. A few collinear magnetic orders are tried wherever a moment survives, and the relaxation keeps the starting symmetry unless such an order lowers it. All this is at 0 K, for perfectly ordered crystals, without zero-point energy, spin–orbit coupling, a Hubbard U or long-range dispersion forces. VASP gives the energies, forces and stresses, and our own optimiser moves the atoms and the cell, with the stress corrected for the finite cutoff."}, "values": {"volume_Å3_per_atom": 10.68, "density_g_per_cm3": 8.31, "formation_energy_eV_per_atom": -1.106, "band_gap_eV": 0.0, "magnetic_order": "none"}, "structure": {"cell": {"a": 4.404}, "sites": [["Nb", "4a", 0, 0, 0], ["N", "4b", 0.5, 0.5, 0.5]], "relaxed_in": "SCAN", "starting_structure": "a measured one from the Crystallography Open Database", "before_relaxation": {"space_group": "Fm-3m", "cell": {"a": 4.382}, "sites": [["Nb", "4a", 0, 0, 0], ["N", "4b", 0.5, 0.5, 0.5]]}}, "measured": ["Measured at an unlisted temperature: a = 4.382 Å (Yen et al., Journal of Applied Physics 38, 2268, 1967; COD 1539407). The relaxed volume is 1.5% larger."], "notes_on_the_results": {"notes": ["Relaxed NbN: space group Fm-3m, 2 atoms in the primitive cell, 10.68 Å³ per atom, 8.31 g/cm³", "Neighbours: Nb has 6 N at 2.20 Å and 12 Nb at 3.11 Å [NbN₆ octahedron]. N has 6 Nb at 2.20 Å.", "Formation energy: −1.106 eV per atom, from bcc Nb (space group Im-3m) and N₂ molecules.", "Magnetism: no moments. No lower state came from starting with parallel spins.", "Band gap (SCAN): none, so it is a metal. The density of states at the Fermi level, averaged over about 0.1 eV, is 0.43 per eV per atom."]}, "run_times": {"this_calculation": ["VASP, SCAN single point, 3 runs (2 atoms, light settings): from 28 s (12×12×12 k-mesh) to 1.8 min (6×6×6 k-mesh, spin-polarised) on 4 vCPUs (AMD EPYC), summing to 4.0 min.", "The learned potential PET-OMat, finite-difference Hessian to precondition DFT's relaxation, 2 runs (2 atoms): 8 to 10 s each on 4 vCPUs (AMD EPYC).", "VASP, SCAN relaxation, 2 runs (2 atoms, 3 steps): 76 s (13×13×13 k-mesh) and 2.3 min (17×17×17 k-mesh) on 4 vCPUs.", "VASP, SCAN single point with band energies (2 atoms, 2,000 k-points, bands at 177 k-points): 98 s on 4 vCPUs (AMD EPYC).", "Together these used 38 vCPU-minutes."]}}